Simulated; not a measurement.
{"formula": "Hf8Ni21", "space_group": "P-1", "property": "Bader charges", "method": {"name": "r²SCAN, with Bader's analysis of the density", "program": "our DFT code", "known_error": "In our tests on over 100 crystals, our DFT code's and VASP's mean charges of an element differed by 0.01 e in the median, and by about 0.3 e at most, in perchlorates, where our DFT code's match a calculation with all the electrons."}, "notes": ["Sites are numbered by element in the order of the structure's list, and are given only where an element's atoms differ by 0.05 e or more.", "A Bader charge is not an oxidation state: in a salt it's usually smaller, and in an alloy it also counts how the atoms share the space.", "Our own script averages the atoms' charges, and gives any maximum of the density on a bond between two like atoms of a non-metal or metalloid to those atoms.", "Electrons between the atoms, as in an electride, count as an atom's unless the density has a maximum there.", "The values leave out spin–orbit coupling."], "values": {"mean_charges_e": {"Hf": 1.61, "Ni": -0.61}, "charges_of_unlike_sites_e": {"Hf1": 1.62, "Hf2": 1.64, "Hf3": 1.55, "Hf4": 1.65, "Ni1": -0.48, "Ni2": -0.57, "Ni3": -0.64, "Ni4": -0.53, "Ni5": -0.7, "Ni6": -0.82, "Ni7": -0.52, "Ni8": -0.58, "Ni9": -0.55, "Ni10": -0.68, "Ni11": -0.63}, "mean_basin_volumes_Å3": {"Hf": 12.7, "Ni": 13.1}}, "structure": {"cell": {"a": 6.365, "b": 7.943, "c": 8.456, "alpha": 75.13, "beta": 68.09, "gamma": 75.27}, "sites": [["Hf", "2i", 0.0695, 0.9044, 0.3148], ["Hf", "2i", 0.2481, 0.437, 0.0341], ["Hf", "2i", 0.2468, 0.56, 0.6081], ["Hf", "2i", 0.4325, 0.9629, 0.7534], ["Ni", "1a", 0, 0, 0], ["Ni", "2i", 0.0983, 0.2814, 0.8466], ["Ni", "2i", 0.0981, 0.7589, 0.8475], ["Ni", "2i", 0.1189, 0.5551, 0.3495], ["Ni", "2i", 0.1363, 0.2123, 0.3432], ["Ni", "2i", 0.2875, 0.8867, 0.5301], ["Ni", "2i", 0.3031, 0.2448, 0.5422], ["Ni", "2i", 0.3163, 0.0986, 0.0369], ["Ni", "2i", 0.318, 0.7437, 0.0482], ["Ni", "2i", 0.4841, 0.7077, 0.2747], ["Ni", "2i", 0.4847, 0.3828, 0.2446]], "relaxed_in": "r²SCAN", "starting_structure": "a calculated one from the Materials Project"}, "ground_state": {"method": "r²SCAN", "program": "our DFT code", "energy_above_hull_meV_per_atom": 45, "magnetic_order": "none"}, "run_times": {"this_property": ["Our DFT code, r²SCAN single point with Bader charges (29 atoms, 240 k-points): 3.2 min on 16 vCPUs (AMD EPYC)."]}}